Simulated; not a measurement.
{"formula": "C7H13N3", "space_group": "P-1", "property": "Bader charges", "method": {"name": "r²SCAN+rVV10, with Bader's analysis of the density", "program": "our DFT code", "known_error": "In our tests on over 100 crystals, our DFT code's and VASP's mean charges of an element differed by 0.01 e in the median, and by about 0.3 e at most, in perchlorates, where our DFT code's match a calculation with all the electrons."}, "notes": ["Sites are numbered by element in the order of the structure's list, and are given only where an element's atoms differ by 0.05 e or more.", "A Bader charge is not an oxidation state: in a salt it's usually smaller, and in an alloy it also counts how the atoms share the space.", "Our own script averages the atoms' charges, and gives any maximum of the density on a bond between two like atoms of a non-metal or metalloid to those atoms.", "The remaining notes are on the crystal's structure and ground state.", "In a crystal of molecules, the gap in r²SCAN+rVV10 was typically 35 to 45% narrower than by G₀W₀ in our tests."], "values": {"mean_charges_e": {"C": 0.44, "H": 0.05, "N": -1.24}, "charges_of_unlike_sites_e": {"C1": 0.33, "C2": 0.37, "C3": 0.02, "C4": 1.63, "C5": 0.36, "C6": 0.34, "C7": 0.01, "H1": 0.01, "H2": 0.03, "H3": 0.0, "H4": 0.0, "H5": 0.0, "H6": 0.02, "H7": 0.02, "H8": 0.49, "H9": 0.0, "H10": 0.06, "H11": -0.01, "H12": 0.02, "H13": -0.01, "N1": -1.19, "N2": -1.28, "N3": -1.25}, "mean_basin_volumes_Å3": {"C": 7.4, "H": 6.3, "N": 13.2}}, "structure": {"cell": {"a": 5.659, "b": 8.366, "c": 8.379, "alpha": 68.2, "beta": 75.84, "gamma": 72.3}, "sites": [["C", "2i", 0.0134, 0.2732, 0.1567], ["C", "2i", 0.113, 0.255, 0.6725], ["C", "2i", 0.1683, 0.6679, 0.2991], ["C", "2i", 0.1768, 0.9507, 0.6772], ["C", "2i", 0.262, 0.657, 0.7733], ["C", "2i", 0.2769, 0.9643, 0.2107], ["C", "2i", 0.3067, 0.8006, 0.1616], ["H", "2i", 0.0629, 0.3362, 0.017], ["H", "2i", 0.1442, 0.2875, 0.2253], ["H", "2i", 0.1803, 0.2006, 0.799], ["H", "2i", 0.2026, 0.5499, 0.2611], ["H", "2i", 0.2403, 0.6252, 0.4222], ["H", "2i", 0.2096, 0.3591, 0.5901], ["H", "2i", 0.2387, 0.8415, 0.0373], ["H", "2i", 0.3532, 0.1325, 0.4991], ["H", "2i", 0.2821, 0.561, 0.7079], ["H", "2i", 0.3213, 0.9246, 0.3424], ["H", "2i", 0.376, 0.5895, 0.8793], ["H", "2i", 0.409, 0.0414, 0.1225], ["H", "2i", 0.5066, 0.7372, 0.1427], ["N", "2i", 0.0275, 0.0845, 0.197], ["N", "2i", 0.1898, 0.121, 0.5856], ["N", "2i", 0.3494, 0.8138, 0.6541]], "relaxed_in": "r²SCAN+rVV10", "starting_structure": "a measured one from the Crystallography Open Database"}, "ground_state": {"method": "r²SCAN+rVV10", "program": "our DFT code", "energy_above_hull_meV_per_atom": 132, "magnetic_order": "none"}, "notes_on_the_results": {"notes": ["The remaining notes are on the crystal's structure and ground state.", "Its volume ends 8% smaller than in the measured structure from which it began. The calculation leaves out thermal and zero-point expansion."]}, "run_times": {"this_property": ["Our DFT code, r²SCAN+rVV10 single point with Bader charges (46 atoms, 120 k-points): 24 s on 16 vCPUs (AMD EPYC)."]}}